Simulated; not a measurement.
{"formula": "CeNb6Cl18", "space_group": "R-3", "property": "magnetic ground state among collinear orders", "method": {"name": "r²SCAN+U (U = 1 eV on Ce)", "program": "dft", "known_error": "On oxides and halides of Ce and uranium we have tested it on only two measured magnets, which are too few to give its error."}, "notes": ["The moments are spins alone, and a site's is that within a sphere whose radius is about 0.4 of its atom's shortest bond.", "In our tests on UO₂, CeO₂ and CeF₃, the gap in r²SCAN+U was about 1 to 3 eV too narrow (against the measured gaps in Chen and Kaltsoyannis, J. Phys. Chem. C 126, 11426, 2022; Lukens et al., Chemical Science, 2023; and Itoh et al., Journal of Luminescence, 2009)."], "caution": "Some of these results are doubtful; see the notes after them.", "values": {"magnetic_order": "ferrimagnetic", "kind_of_order_is_decided_in_this_method": false, "net_moment_μB_per_formula_unit": 0.0, "site_moments_μB": {"Ce": 1.0, "Nb": -0.08}, "list_of_orders": [{"order": "parallel spins on Ce", "energy_meV_per_magnetic_atom": 0}, {"order": "spins opposed in 2/3 of the Ce–Ce pairs at 9.50 Å and 2/3 at 10.24 Å", "energy_meV_per_magnetic_atom": 0.1}, {"order": "spins opposed in none of the Ce–Ce pairs at 9.50 Å and all at 10.24 Å", "energy_meV_per_magnetic_atom": 0.2}, {"order": "spins opposed in 1/3 of the Ce–Ce pairs at 9.50 Å and 5/6 at 10.24 Å", "energy_meV_per_magnetic_atom": 0.2}]}, "structure": {"cell": {"a": 9.502, "c": 25.94}, "sites": [["Ce", "3a", 0, 0, 0], ["Nb", "18f", 0.0397, 0.1961, 0.5466], ["Cl", "18f", 0.024, 0.2495, 0.9381], ["Cl", "18f", 0.0457, 0.2272, 0.3922], ["Cl", "18f", 0.0617, 0.2579, 0.167]], "relaxed_in": "r²SCAN+U (U = 1 eV on Ce)", "starting_structure": "a guess, made by putting other elements into another crystal's structure, and relaxing or resizing it with learned potentials"}, "ground_state": {"method": "r²SCAN+U", "program": "dft", "energy_above_hull_meV_per_atom": 0}, "notes_on_the_results": {"notes": ["By their coarse meshes of k-points, the list's energies can be several meV off.", "The magnetic order is undecided, since the lowest states are too close to rank with confidence. One of them has a net moment of 1.0 μB per formula unit, and the values are for another. The sites' moments are cancelled by an opposed spin that is spread over the other atoms and between them.", "This is the lowest state found from six collinear starts. The list's distances and energies, per Ce, are from rougher runs with fewer k-points, on the structure relaxed from parallel spins. With the full k-points, and relaxed only where that promised a gain, the best other state whose large spins aren't parallel lies 0.2 meV per Ce higher. The list leaves out further states, from +65 up.", "The electrons with a U may settle in several states, and this is the lowest that a search found in this cell. The moment on Ce is the spin alone, without the orbital moment, which opposes the spin and is usually larger. A run that starts from free atoms' orbitals, with high parallel spins, ends instead in a metal. That lies 22 meV per atom above the lowest state that a search of the orbitals finds, with both on a starting guess that a learned potential had relaxed and DFT hadn't."]}}